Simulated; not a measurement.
{"formula": "Li2CN2", "space_group": "I4/mmm", "property": "point defect", "of": {"defect": "P on N's site"}, "method": {"name": "r²SCAN supercell at one k-point, searched from several starting structures in PBEsol, corrected for its size, and set against HSE06's band edges", "program": "VASP 6.6.1, with our DFT code for the band edges and the permittivity, and pydefect 0.10.1 for the correction", "known_error": "This sort of defect wasn't checked systematically, but donors' levels deeper than 0.1 eV were 0.4 eV from measured ones on average, and anion vacancies' 0.6 eV, and localised holes were up to 0.8 eV too deep; formation energies were 0.5 eV off for Schottky and Frenkel pairs, nearly all in halides, and a like calculation of neutral oxygen vacancies was 0.8 eV off."}, "notes": ["Charges from +2 to −2 were calculated, in a supercell of 80 atoms whose images lie 10.3 Å apart. There, at one mean-value k-point, away from Γ, VASP relaxed 15 defect structures with PBEsol, and then, with r²SCAN, the best at each charge that the defect held. A relaxation stops, often at its first step in the second functional, once it is predicted to gain under 4 meV more in the first or 8 meV in the second, and that gain is counted. One that runs out of steps may have up to 50 meV left. The size correction (after Kumagai and Oba) uses a static permittivity of 4.0 to 7.0 by axis.", "An electron that might trap itself beside it wasn't sought. Only the nearest neighbours are listed, so longer bonds may be left out. HSE06 often makes so wide a gap too narrow, by a few tenths of an eV or, in the widest, by over 2 eV, so levels may lie further from one edge or both than is given, and one just inside the true gap may be missed. The edges' error also passes into the formation energies of charged states, and of those with a shallow or localised carrier.", "The remaining notes are on the crystal's structure and ground state.", "The gap in r²SCAN is typically 20 to 30% too narrow, by our tests."], "caution": "Some of these results are doubtful; see the notes after them.", "structure": {"cell": {"a": 3.656, "c": 8.705}, "sites": [["Li", "4d", 0, 0.5, 0.25], ["C", "2a", 0, 0, 0], ["N", "4e", 0, 0, 0.141]], "relaxed_in": "r²SCAN", "starting_structure": "a measured one from the Crystallography Open Database"}, "values": {"host_band_gap_eV": 4.89, "stable_charges": [1, 0], "transition_levels": [{"charges": "+1/0", "above_valence_band_eV": 1.12, "below_conduction_band_eV": 3.77, "kind": "hole localised at the defect"}], "formation_energy_with_fermi_level_at_valence_band_top_eV": {"+1": 1.09, "0": 2.21}, "formation_energy_with_fermi_level_in_mid_gap_eV": 2.21, "growth_for_these_energies": {"favours_the_defect": "most", "chemical_potentials_from_elements_at_0_K_eV": {"P": -0.82, "N": -1.12}, "in_equilibrium_with": ["elemental C", "solid Li₃P from the Materials Project", "solid LiPN₂ from the Materials Project"]}, "unpaired_electrons": {"+1": 1, "0": 0}, "capture_of_a_carrier": {"charge_before": 1, "captures": "electron", "zero_phonon_line_eV": 3.77, "relaxation_energy_eV": 0.76, "mean_phonon_energy_meV": 93, "huang_rhys_factor": 8.2, "classical_barrier_to_nonradiative_capture_eV": 2.95, "emission_peak_if_radiative_eV": 3.01, "emission_width_at_300_K_eV": 0.65}}, "ground_state": {"method": "r²SCAN", "program": "our DFT code", "energy_above_hull_meV_per_atom": 0, "magnetic_order": "none"}, "notes_on_the_results": {"notes": ["Aligned by the mean electrostatic potential, HSE06's valence-band top lies 0.53 eV below r²SCAN's, and its conduction-band bottom 0.29 eV above r²SCAN's, whose gap is 4.07 eV with the supercell's settings. Unless it is said below, a deep level stays put while those edges move, so its depth changes by that edge's shift.", "At the level (+1/0) the hole is localised on and around one P (one with 1 C and 4 Li neighbours). Its energy is taken from the orbital that it empties, in the distorted cell with that orbital filled, since r²SCAN would spread it out, and moves with the valence-band top from r²SCAN to HSE06.", "At a charge of 0, it has 1 C at 1.63 Å and 4 Li at 2.39 Å, where N had 1 C at 1.23 Å and 4 Li at 2.06 Å. At a charge of +1 the defect has the localised hole. 54% of its orbital is on one P, with 23% on one N nearby. The P's bond to C, of 1.63 Å, lengthens by 0.02 Å, and its 4 bonds to Li, of 2.39 Å, lengthen by 0.10 Å.", "At a charge of +1 the defect can capture an electron from the conduction-band bottom, which frees 3.77 eV. The atoms then move, by 1.4 amu^½ Å in mass-weighted distance, and give 0.76 eV to phonons, so the emission peaks at 3.01 eV. Of that relaxation, 0.37 eV is the correction for the cell's size, mostly for the ions' polarisation beyond it. The motion and its forces are only those within the cell. By the forces that set off that motion, the phonons' mean energy is 93 meV, and so the Huang–Rhys factor is 8.2. That makes the band 0.63 eV wide at half its height in the cold, and 0.65 eV at 300 K. The two states' parabolas cross 3.0 eV up, which is the classical barrier to capture without light. Any error in HSE06's gap passes into these energies. Stiff modes rule the phonons' mean energy, so the Huang–Rhys factor is a lower bound. In our tests in GaN, this method's emission peaks were 0.15 to 0.9 eV too low.", "By this method a hole also traps itself in the perfect crystal, by 0.26 eV, so no more than the rest of its depth binds it to the defect.", "N₂ is taken as no richer than at 1000 K and 1 bar, and all else is at 0 K. The supercell's shape and volume were held, and the strain around this P reaches its images, so the formation energies may be too high or too low.", "The remaining notes are on the crystal's structure and ground state.", "Learned potentials relaxed some other structures of this formula and put them higher, and DFT didn't calculate them, so one may still be lower."]}, "run_times": {"this_property": ["Our DFT code, r²SCAN single point (5 atoms, 147 k-points): 4 s on 4 vCPUs (AMD EPYC).", "Our DFT code, HSE06 single point with band energies (5 atoms, 75 k-points, bands at 1 k-point): 4 s on 16 vCPUs (AMD EPYC).", "Our DFT code, r²SCAN single point with band energies (5 atoms, 432 k-points, bands at 4 k-points): 5 s on 4 vCPUs (AMD EPYC).", "Our DFT code, r²SCAN DFPT Γ-point phonons, permittivity and Born charges with their ground state (5 atoms, 147 k-points, further k-points of its own for the field's response): 12 s on 4 vCPUs (AMD EPYC).", "pydefect, finite-size charge corrections, 20 runs: 2 to 7 s each on 4 vCPUs, summing to 69 s.", "Its runs, timed or not, include those on the perfect crystal, and any on an element, but not those behind its hull of competing phases."]}}